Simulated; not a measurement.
{"formula": "Ru2Sb3As", "space_group": "Pm", "property": "orbital make-up of the electronic states", "method": {"name": "r²SCAN, with Löwdin's projections of the states", "program": "our DFT code", "known_error": "In our tests on 61 crystals, our DFT code and VASP agreed within 0.05 eV on a centre and 1 point on a share nine times in ten, but another choice of orbitals often changes a share by 10 to 60% of itself, and typically moves a centre by 0.1 eV, or by 0.3 for an early metal's d and 0.7 for a metal's p."}, "notes": ["Our DFT code projects the states on free atoms' orbitals, made orthogonal by Löwdin's method, and our own script averages over energy, so counts and shares are approximate.", "A shell's centre is the mean energy of the middle 80% of its filled states, over all its element's atoms, and its marks are the means around their 10% and 90% points. Its count includes its share of the bonds, so a formally empty shell has one too.", "Energies are from the valence-band top, and states are counted down to −12 eV, or −17 for Sb 5s, Sb 5p, As 4s and As 4p. A shell may have gaps between its marks, so its centre is a mean and needn't be a level. Weight in a distant band can pull a mark far out, and the centre too.", "The shares of the highest filled and the lowest empty state are means over any states that are degenerate with them. Those within 0.3 eV can differ, since a flatter band nearby can outweigh that state.", "The rest of the states lies in shells that aren't named, such as most elements' outer s, or in no orbital, as between the atoms. Most metals' empty p shells aren't projected on, so their neighbours' counts and shares take in part of that weight.", "These states are calculated without spin–orbit coupling, which would split Sb 5p."], "caution": "The crystal's structure or ground state is in some doubt; see the notes after the results.", "structure": {"cell": {"a": 5.848, "b": 3.167, "c": 6.598, "beta": 91.24}, "sites": [["Ru", "1a", 0, 0, 0], ["Ru", "1b", 0.4784, 0.5, 0.4829], ["Sb", "1a", 0.1669, 0, 0.6357], ["Sb", "1a", 0.8023, 0, 0.3508], ["Sb", "1b", 0.6572, 0.5, 0.8593], ["As", "1b", 0.2995, 0.5, 0.1331]], "relaxed_in": "r²SCAN", "starting_structure": "a calculated one from the Open Quantum Materials Database"}, "values": {"filled_shells": {"Ru 4d": {"electrons_per_atom": 7.5, "centre_eV": -2.39, "lower_mark_eV": -5.0, "upper_mark_eV": -0.9}, "Sb 5s": {"electrons_per_atom": 1.6, "centre_eV": -9.44, "lower_mark_eV": -11.7, "upper_mark_eV": -4.7}, "Sb 5p": {"electrons_per_atom": 3.2, "centre_eV": -3.33, "lower_mark_eV": -7.3, "upper_mark_eV": -0.8}, "As 4s": {"electrons_per_atom": 1.7, "centre_eV": -11.02, "lower_mark_eV": -12.5, "upper_mark_eV": -6.7}, "As 4p": {"electrons_per_atom": 3.3, "centre_eV": -3.34, "lower_mark_eV": -6.2, "upper_mark_eV": -1.0}}, "shares_within_0.3_eV_of_the_valence_band_top_percent": {"Sb 5p": 59, "Ru 4d": 29, "As 4p": 6, "Sb 5s": 3, "the rest": 3}, "shares_within_0.3_eV_of_the_conduction_band_bottom_percent": {"Ru 4d": 66, "Sb 5p": 23, "As 4p": 7, "Sb 5s": 2, "As 4s": 1, "the rest": 1}, "shares_of_the_highest_filled_state_percent": {"Sb 5p": 75, "Ru 4d": 14, "Sb 5s": 4, "As 4p": 3, "the rest": 4}, "shares_of_the_lowest_empty_state_percent": {"Ru 4d": 67, "Sb 5p": 24, "As 4p": 6, "Sb 5s": 1, "the rest": 1}}, "ground_state": {"method": "r²SCAN", "program": "our DFT code", "energy_above_hull_meV_per_atom": 37, "magnetic_order": "none"}, "notes_on_the_results": {"notes": ["The remaining notes are on the crystal's structure and ground state.", "In r²SCAN, a gap as narrow as this crystal's is often half the real one, or less."]}, "run_times": {"this_property": ["Our DFT code, r²SCAN single point with density of states (6 atoms, 225 k-points, 1,620-point k-mesh for the density of states): 34 s on 16 vCPUs (AMD EPYC)."]}}